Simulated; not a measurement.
{"property": "formation energy and charge levels of a defect in a 2D semiconductor or insulator", "host": "monolayer WS₂ (2H) under 2% biaxial tension", "formula": "WS2", "defect": "an adatom of Al", "symbol": "Al_ad", "series": ["Adatoms on monolayer WS₂ under 2% biaxial tension, with what is put in changing", "Al_ad in monolayer WS₂, with the biaxial strain changing"], "method": "Plane-wave PAW DFT in our DFT code, on a free-standing monolayer that repeats only in its plane, with no symmetry and no vibrations. r²SCAN+rVV10 made 83 rough relaxations in a cell of 48 sites at one k-point, from different sites, remade bonds, random moves and net spins, and from the lowest neutral shapes among 120 relaxations in a learned potential. The search had no starts from the learned potential PET-MAD. In 3,051 other cases its starts gave a neutral form over 0.1 eV (4% of a typical gap) below the other first starts' in 1.0%, and such a form of another defect in 2.4%. That test covered only neutral states. r²SCAN+rVV10 relaxed the lowest few at each charge in the main cell of 108 sites at Γ, and HSE06, which has no dispersion here, relaxed the lowest few of those, and each charge's shape at the next. r²SCAN+rVV10 also tried HSE06's lowest. rev-vdW-DF2 relaxed only r²SCAN+rVV10's lowest, or failing that HSE06's. Each of these three functionals has its own lattice, which is strained and held. Forces were brought under 0.025 eV/Å. The charges from −2 to +2 were tried. The screened hybrid is a single point on HSE06's structure. It is r²SCAN with a share of exact exchange that follows the sheet's calculated screening, from 6% at short range to 100% at long range. Spin–orbit coupling is only in the values that name it, which are single points with any moment along the normal. Each listed charge's lowest state in the main cell was tested by our DFT code's search for lower electronic states. A charged cell is corrected to a lone defect by our own form of the dielectric-slab correction (after Komsa and others, Phys. Rev. X 4, 031044), with r²SCAN+rVV10's static polarisabilities and the far atoms' potentials.", "lab_check_and_known_error": "This kind missed its lab check for levels, sites and ionisation energies, and passed it for the type of doping. The levels were measured by tunnelling in Mo and W dichalcogenides on substrates, while these sheets are free, and are themselves uncertain by 0.1 to 0.35 eV. With spin–orbit shifts added, HSE06's one-electron levels missed 21 measured depths by 0.30 eV on average (14% of the gap, against a mark of 10%), mostly by being shallower, and ordered 87% of clearly different pairs rightly. Its charge transition levels missed 12 by 0.29 eV (15%), the screened hybrid's by 0.27 (14%), and both ordered only 55% rightly. HSE06 had the measured type of doping in 24 of 26 cases, and the site, shape or spin in 10 of 14, some of them measured on thicker crystals, and two hosts' ionisation energies missed by 3% on average. Before doubtful measurements were set aside those were 25 of 29, 10 of 15 and, for three hosts, 6%. No formation energy was checked against a measurement. In r²SCAN+rVV10, and mostly in Mo and W dichalcogenides, a cell about twice as large moved formation energies and levels by 0.02 eV on average (under 1% of the mean energy or gap), though a shallow carrier's can move by 0.2. In that functional VASP repeated 49 formation energies to 0.02 eV on average (0.7% of their mean size), and 99 levels to under 0.01 eV (0.3% of the gap). In 59 cases from across this kind, a search with three times the starts found an HSE06 state that was over 0.1 eV lower (4% of a typical gap) at 10 of 195 charges, by up to 0.85 eV, though at none in a Mo or W dichalcogenide.", "definitions": "A defect counts as named while its guests stay near their sites and no other atom leaves its own by most of a bond. Other defects of the same atoms, such as swaps, weren't searched in full. Charge transition levels are thermodynamic, between the lowest shapes and spins found at each charge, and include the weakly screened energy of charging a sheet in vacuum. Of the band gaps, only the screened hybrid's and G₀W₀'s have that energy too, so a level just beyond another method's edge (a negative depth) can be inside a free sheet's gap. The screened hybrid's depths can be a few tenths of an eV too large, as its gap is mostly wider than G₀W₀'s and lacks spin–orbit coupling. A substrate or a dielectric would narrow the gap, and make donors and acceptors shallower. A carrier spreads over the cell if its mean weight on the outer half of the atoms is over 60% of that on all. A charge that is only such a carrier isn't counted, and a method that doesn't hold a charge has no value for its levels. A defect that is positive at mid-gap acts as a donor, and one that is negative as an acceptor, while a neutral one may still be a deep trap. There two charges are given where a level lies within 0.1 eV, and a neutral defect's spread carrier counts as given up. The screening length is 2π times the in-plane polarisability. One-electron levels are Kohn–Sham eigenvalues above that method's valence band, aligned by the far atoms with no charge correction. They're among the ten bands on either side of the last filled one, less those that spread over the cell. Without spin or spin–orbit coupling each holds two electrons. HSE06's solid reservoirs have r²SCAN+rVV10's cells, which are scaled to its own minimum unless they hold layers, chains or molecules. In a limit that is rich in one of the host's elements, the monolayer sets the other's, and no further compound is considered. A method in which the monolayer is unstable against its elements has no such limits. Heights count from the bent sheet, and nearest atoms are in Å from the defect's middle, with z along the normal. Moments are Hirshfeld's. A small v is a vacancy.", "notes": ["At the charge +2, r²SCAN+rVV10 didn't hold a further hole at the defect.", "At the charge -1, r²SCAN+rVV10 didn't hold a further electron at the defect.", "At the charge -2, r²SCAN+rVV10 didn't hold a further electron at the defect."], "host_values": {"lattice_constants_Å": {"HSE06": [3.222], "r²SCAN+rVV10": [3.233], "rev-vdW-DF2": [3.237]}, "bonds_in_HSE06_Å": {"W–S": [2.41]}, "band_gap_eV": {"HSE06": 1.87, "screened hybrid": 2.42, "r²SCAN+rVV10": 1.47, "rev-vdW-DF2": 1.45, "r²SCAN+rVV10 with spin–orbit coupling": 1.43}, "valence_band_from_the_vacuum_eV": {"HSE06": -6.02, "screened hybrid": -6.32, "r²SCAN+rVV10": -5.82, "rev-vdW-DF2": -5.87, "r²SCAN+rVV10 with spin–orbit coupling": -5.79}, "static_screening_length_in_r²SCAN+rVV10_Å": 39.2, "formation_energy_eV_per_formula_unit": {"HSE06": -2.7, "r²SCAN+rVV10": -2.51, "rev-vdW-DF2": -2.45}}, "formation_energy_when_neutral_eV": {"caution": "Some of these results are doubtful; see the notes after them.", "from fcc Al": {"HSE06": 2.19, "r²SCAN+rVV10": 2.21, "rev-vdW-DF2": 1.84}, "notes_on_the_results": {"caution": ["A carrier spreads over the cell, so this value depends on the cell's size. In r²SCAN+rVV10 it moves by +0.33 eV from Γ to the zone's boundary."]}}, "energy_released_as_the_free_neutral_atom_joins_the_sheet_eV": {"HSE06": 1.24, "r²SCAN+rVV10": 1.53, "rev-vdW-DF2": 1.51}, "charge_with_the_Fermi_level_at_mid_gap": {"HSE06": "+1", "screened hybrid": "+1", "r²SCAN+rVV10": "+1", "rev-vdW-DF2": "+1"}, "charges_stable_within_the_gap": {"HSE06": [1, 0], "screened hybrid": [1, 0]}, "charge_transition_levels": [{"transition": "(+1/0)", "caution": "Some of these results are doubtful; see the notes after them.", "from_the_vacuum_eV": {"HSE06": -4.65, "screened hybrid": -4.7, "r²SCAN+rVV10": -4.79, "rev-vdW-DF2": -4.83, "r²SCAN+rVV10 with spin–orbit coupling": -4.8}, "above_the_valence_band_eV": {"HSE06": 1.37, "screened hybrid": 1.62, "r²SCAN+rVV10": 1.03, "rev-vdW-DF2": 1.04, "r²SCAN+rVV10 with spin–orbit coupling": 0.99}, "below_the_conduction_band_eV": {"HSE06": 0.5, "screened hybrid": 0.8, "r²SCAN+rVV10": 0.44, "rev-vdW-DF2": 0.41, "r²SCAN+rVV10 with spin–orbit coupling": 0.43}, "notes_on_the_results": {"caution": ["A carrier spreads over the cell, so this is a shallow, band-like level whose depth is mostly set by the cell's size, above all in the screened hybrid. In r²SCAN+rVV10 it moves by +0.33 eV from Γ to the zone's boundary."]}}], "agreement_of_the_methods": "HSE06, r²SCAN+rVV10 and rev-vdW-DF2 agree on the sign of the formation energy from the elements, and span 0.37 eV, or 17% of the largest. HSE06, screened hybrid, r²SCAN+rVV10 and rev-vdW-DF2 agree on its charge at mid-gap. From the vacuum, the 4 functionals' (+1/0) levels span 0.18 eV, or 10% of HSE06's gap.", "states": [{"charge": 1, "method": "HSE06", "net_spin_μB": 0, "structure": "One Al lies 1.91 Å beyond the sheet's outer plane of atoms, in line with a site of W along the normal, with 3 S at 2.69 Å and 1 W at 3.44 Å.", "Bader_charges_e": ["Al +0.94"], "one_electron_levels_in_the_gap_eV": {"HSE06": [], "r²SCAN+rVV10 with spin–orbit coupling": []}, "charge_correction_eV": 0.86, "nearest_atoms": ["Al 0.00 0.00 3.48", "S 0.00 1.89 1.56", "S 1.63 -0.95 1.56", "S -1.64 -0.95 1.56", "W 0.00 0.00 0.03"], "next_states_found": [{"higher_by_eV": {"HSE06": 0.23}, "net_spin_μB": 0, "structure": "One Al lies 2.03 Å beyond the sheet's outer plane of atoms, in a hollow, with 3 S at 2.76 Å."}]}, {"charge": 0, "method": "HSE06", "net_spin_μB": 1, "structure": "One Al lies 1.82 Å beyond the sheet's outer plane of atoms, in line with a site of W along the normal, with 3 S at 2.63 Å and 1 W at 3.35 Å.", "largest_moments_μB": ["W 0.13", "W 0.08", "W 0.08", "W 0.08", "W 0.07", "W 0.07", "W 0.07"], "Bader_charges_e": ["Al +0.94"], "electrons_spread_over_the_cell": 1, "one_electron_levels_in_the_gap_eV": {"HSE06": [], "r²SCAN+rVV10 with spin–orbit coupling": []}, "nearest_atoms": ["Al 0.00 0.00 3.38", "S 0.00 1.90 1.56", "S 1.64 -0.95 1.56", "S -1.64 -0.95 1.56", "W 0.00 0.00 0.04"], "next_states_found": [{"higher_by_eV": {"HSE06": 0.24}, "net_spin_μB": 1, "structure": "One Al lies 1.93 Å beyond the sheet's outer plane of atoms, in a hollow, with 3 S at 2.69 Å."}]}], "lowest_neutral_shapes_of_the_search": [{"method": "r²SCAN+rVV10, roughly, in the small cell", "above_the_lowest_eV": 0.0, "net_spin_μB": 1, "structure": "One Al lies 1.76 Å beyond the sheet's outer plane of atoms, in line with a site of W along the normal, with 3 S at 2.60 Å and 1 W at 3.29 Å."}, {"method": "r²SCAN+rVV10, roughly, in the small cell", "above_the_lowest_eV": 0.25, "net_spin_μB": 1, "structure": "One Al lies 1.86 Å beyond the sheet's outer plane of atoms, in a hollow, with 3 S at 2.64 (×2) and 2.66 Å."}], "run_times": ["r²SCAN+rVV10 single point in our DFT code (48 atoms): 14 s on 4 vCPUs (AMD EPYC).", "r²SCAN+rVV10 rough relaxations of the search, up to eight in turn, in our DFT code, 14 runs (49 atoms): 190 to 5,880 s each on 4 vCPUs (AMD EPYC, AMD EPYC 9755).", "relaxations with a learned potential, and not DFT (49 atoms): 2 s on one shared H100.", "r²SCAN+rVV10 single point in our DFT code, 4 runs (108 to 109 atoms): 24 to 107 s each on 16 vCPUs (AMD EPYC, AMD EPYC 9755, Intel Xeon 6975P-C).", "r²SCAN+rVV10 relaxation in our DFT code, 11 runs (109 atoms): 64 to 305 s each on 16 vCPUs (AMD EPYC 9755, Intel Xeon 6975P-C).", "HSE06 single point in our DFT code (108 atoms): 12 s on one H200.", "HSE06 relaxation in our DFT code, 4 runs (109 atoms): 11 to 20 s each on one H100.", "HSE06 search for a lower electronic state in our DFT code, 2 runs (109 atoms): 36 to 61 s each on one H100.", "r²SCAN+rVV10 search for a lower electronic state in our DFT code, 2 runs (109 atoms): 404 to 412 s each on 16 vCPUs (AMD EPYC 9755, Intel Xeon 6975P-C).", "screened hybrid single point in our DFT code (108 atoms): 218 s on 32 vCPUs (AMD EPYC).", "screened hybrid single point with a search for a lower electronic state in our DFT code, 2 runs (109 atoms): 30 to 100 s each on one H100.", "rev-vdW-DF2 single point in our DFT code (108 atoms): 20 s on 16 vCPUs (AMD EPYC).", "rev-vdW-DF2 relaxation with a search for a lower electronic state in our DFT code, 2 runs (109 atoms): 82 to 207 s each on 16 vCPUs (AMD EPYC 9755).", "r²SCAN+rVV10 spin–orbit single point in our DFT code (108 atoms): 127 s on 32 vCPUs (Intel Xeon).", "r²SCAN+rVV10 spin–orbit single point with a search for a lower electronic state in our DFT code, 2 runs (109 atoms): 16 to 45 s each on one H100."]}